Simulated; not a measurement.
{"formula": "ZnMoF5", "space_group": "C2/c", "property": "surface energy and band edges", "of": {"face": "(0 0 1)", "terminations": ["half a plane of F, with ZnF at 0.70 Å beneath it as cut", "half a plane of F, with F at 0.73 Å and Mo at 1.04 Å beneath it as cut"]}, "method": {"name": "r²SCAN+U (U = 2.7 eV on Mo) on a slab", "program": "dft"}, "notes": ["The cut leaves half of one plane on each side, and a face that ends in a whole plane can have very different values.", "The slab's two sides differ, so its energy and stress are their means, and any pair of numbers is in the order of the terminations.", "With a U, the d or f electrons at a face may have several states, and no other was sought.", "The slab is bare and stoichiometric. A learned potential (PET-OMat) chose its cut.", "The remaining notes are on the crystal's structure and ground state.", "The gap in r²SCAN+U may be too narrow, but a U on Mo or W can also open a gap in a crystal that is really a metal.", "r²SCAN+U can choose the wrong magnetic order, or give one to a crystal that really has none."], "caution": "Some of these results are doubtful; see the notes after them.", "values": {"mean_surface_energy_J_per_m2": null, "ionisation_energy_eV": null, "electron_affinity_eV": null}, "structure": {"cell": {"a": 8.568, "b": 6.447, "c": 7.668, "beta": 115.16}, "sites": [["Zn", "4e", 0, 0.5156, 0.25], ["Mo", "4a", 0, 0, 0], ["F", "4e", 0, 0.8724, 0.25], ["F", "8f", 0.0311, 0.308, 0.455], ["F", "8f", 0.2424, 0.4383, 0.8503]], "relaxed_in": "r²SCAN+U (U = 2.7 eV on Mo)", "starting_structure": "a calculated one from the Alexandria database", "slab": {"atoms": 84, "thickness_A": 20.8, "surface_cell": {"a": 6.45, "b": 8.57, "gamma": 90.0}}}, "ground_state": {"method": "r²SCAN+U", "program": "dft", "energy_above_hull_meV_per_atom": 64, "magnetic_order": "antiferromagnetic", "kind_of_order_is_decided_in_this_method": false}, "notes_on_the_results": {"notes": ["As cut, the slab has an electric field inside, from a polar cut or from charge that passes between its sides, and it wasn't relaxed. Another termination of this face needn't have one. Such a field tilts a slab's levels, and makes its energy depend on its thickness. So its figures are unreliable, and none is given as a value.", "The cut breaks 5.4 Mo–F (2.05 to 2.09 Å) and 5.4 Zn–F (1.91 to 1.99 Å) bonds per nm², besides 3.6 Zn–F (2.64 Å) contacts, for the two new faces together.", "The remaining notes are on the crystal's structure and ground state.", "The crystal's relaxation moved far from the starting structure.", "The magnetic order is undecided, since the lowest states are too close to rank with confidence.", "The gap depends on the order: in r²SCAN+U and on the same k-points, another state, with a net moment of 3.0 μB per formula unit, has a gap that is 0.32 eV narrower."], "on_the_method": {"known_error": "None applies, since it gives no value."}}, "run_times": {"this_property": ["The learned potential PET-OMat, first guess at the structure, which DFT may not use (14 atoms): 10 s on 4 vCPUs (AMD EPYC).", "The learned potential PET-OMat, screening and relaxations of candidate slabs, 4 runs: from 2.9 min (at most 96 atoms, 1 face) to 11 min (at most 96 atoms, 15 faces) on 16 vCPUs, summing to 20 min.", "r²SCAN+U relaxation in a fixed cell, 6 runs (spin-polarised, cell with vacuum): from 60 s (42 atoms, 9 k-points, 12 steps) to 4.8 min (84 atoms, 6 k-points, 13 steps) on 16 vCPUs (AMD EPYC), summing to 16 min.", "r²SCAN+U single point, 16 runs (spin-polarised): from 8 s (14 atoms, 60 k-points) to 28 min (70 atoms, 77 k-points, cell with vacuum) on 16 vCPUs (AMD EPYC), summing to 49 min.", "r²SCAN+U single point with band energies, 2 runs (12 k-points, spin-polarised, cell with vacuum): 2.0 min (70 atoms, bands at 29 k-points) and 4.3 min (84 atoms, bands at 20 k-points) on 16 vCPUs (AMD EPYC).", "r²SCAN+U single point with band energies (14 atoms, 45 k-points, bands at 1 k-point, spin-polarised): 19 s on 4 vCPUs (AMD EPYC).", "HSE06 single point with band energies (14 atoms, 45 k-points, bands at 2 k-points, spin-polarised): 32 s on 16 vCPUs (AMD EPYC).", "PBEsol+U single point (14 atoms, 16 k-points, spin-polarised): 8 s on 4 vCPUs (AMD EPYC).", "HSE06 single point (14 atoms, 45 k-points, spin-polarised): 2.5 min on 16 vCPUs (AMD EPYC).", "HSE06 single point (56 atoms, 4 k-points, spin-polarised, cell with vacuum): 2.2 min on 16 vCPUs (AMD EPYC).", "Together these used 26 vCPU-hours.", "These runs were for 6 cuts of its faces together."]}}